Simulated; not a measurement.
{"formula": "YBO2Se", "space_group": "Cmc2_1", "property": "point defect", "of": {"defect": "O on Se's site"}, "method": {"name": "r²SCAN supercell at one k-point, searched from several starting structures in PBEsol, corrected for its size, and set against HSE06's band edges", "program": "VASP 6.6.1, with our DFT code for the band edges and the permittivity, and pydefect 0.10.1 for the correction"}, "notes": ["Charges from +2 to −2 were calculated, in a supercell of 50 atoms whose images lie 9.7 Å apart. There, at one mean-value k-point, away from Γ, VASP relaxed 15 defect structures with PBEsol, and then, with r²SCAN, the best at each charge that the defect held. A relaxation stops, often at its first step in the second functional, once it is predicted to gain under 4 meV more in the first or 8 meV in the second, and that gain is counted. One that runs out of steps may have up to 50 meV left. The size correction (after Kumagai and Oba) uses a static permittivity of 6.2 to 11.4 by axis.", "An electron that might trap itself beside it wasn't sought. Only the nearest neighbours are listed, so longer bonds may be left out.", "The remaining notes are on the crystal's structure and ground state.", "The gap in r²SCAN is typically 20 to 30% too narrow, by our tests."], "caution": "Some of these results are doubtful; see the notes after them.", "structure": {"cell": {"a": 5.635, "b": 16.49, "c": 4.18}, "sites": [["Y", "4a", 0, 0.1805, 0], ["B", "4a", 0, 0.0403, 0.4118], ["O", "4a", 0, 0.0315, 0.0808], ["O", "4a", 0, 0.116, 0.5155], ["Se", "4a", 0, 0.31, 0.5076]], "relaxed_in": "r²SCAN", "starting_structure": "a calculated one from the Open Quantum Materials Database"}, "values": {"stable_charges": null, "transition_levels": null, "formation_energy_with_fermi_level_at_valence_band_top_eV": null, "formation_energy_with_fermi_level_in_mid_gap_eV": null}, "ground_state": {"method": "r²SCAN", "program": "our DFT code", "energy_above_hull_meV_per_atom": 0, "magnetic_order": "none"}, "notes_on_the_results": {"notes": ["The band edges are HSE06's, by our DFT code, 3.3 eV apart. Aligned by the mean electrostatic potential, HSE06's valence-band top lies 0.30 eV below r²SCAN's, and its conduction-band bottom 0.21 eV above r²SCAN's, whose gap is 2.78 eV with the supercell's settings. Unless it is said below, a deep level stays put while those edges move, so its depth changes by that edge's shift.", "The defect's levels aren't settled, since at a charge of +2 the whole cell rearranged. Started from the same rearrangement, the perfect supercell gains nothing that matters in PBEsol, so the rearrangement is the defect's own, and reaches too far for this cell.", "The study goes on without counting those runs of the defect, so none of the numbers below is settled. That leaves no calculated state at a charge of +2, though one there may be stable. It may lie far lower, so any formation energy below may be far too high, and any charge beyond those that were calculated is a guess. As the Fermi level rises through the gap, the defect's charge goes from +1 to 0. (+1/0) lies 0.06 eV above the valence-band top and 3.22 eV below the conduction-band bottom: its hole traps itself on a single Se (one with 4 Y neighbours), though it is at the point of spreading. That comes from the closed shell's own orbital, counted from the band edge, which avoids the self-interaction that spreads such a carrier. This level moves with that edge, so HSE06's shift is no part of its depth. This study doesn't try the perfect crystal, which may trap a hole as deeply by itself.", "At a charge of 0, it has 3 Y at 2.17 to 2.40 Å and 1 O at 2.63 Å, where Se had 4 Y at 2.82 to 3.01 Å and 1 O at 3.20 Å (of which 1 Y is now 3.50 Å away), and lies 0.9 Å off the site. At a charge of +1 the defect has the trapped hole. 53% of its orbital is on one Se, with 22% in all on two more Se nearby. The first Se's 4 bonds to Y, of 2.80 to 3.01 Å, change by between −0.01 and +0.46 Å. The Se moves 0.35 Å relative to those neighbours.", "Formation energy, not settled: 2.17 eV with the Fermi level in mid-gap (2.11 eV at the valence-band top and 2.17 eV at the conduction-band bottom), under the conditions of growth that favour the defect most, with chemical potentials, counted from the elements at 0 K, of −3.32 eV for O and 0.00 eV for Se, in equilibrium with solid YBO₃ from the Materials Project. Under the conditions that favour it least, it costs 0.08 eV more.", "At a charge of +2 at least one starting structure didn't settle, or rearranged the whole cell, and is left out.", "These further numbers aren't settled. A state at a charge of +2 isn't counted, since the whole cell rearranged. If it is counted, then by r²SCAN's own states, at +2, 0 and −2, without the trapped one, (+2/0) lies 0.47 eV above the valence-band top. The distortion that traps the hole costs 0.77 eV, so that its light would peak at 2.45 eV."], "on_the_method": {"known_error": "This sort of defect wasn't checked systematically, but donors' levels deeper than 0.1 eV were 0.4 eV from measured ones on average, and anion vacancies' 0.6 eV; formation energies were 0.5 eV off for Schottky and Frenkel pairs, nearly all in halides, and a like calculation of neutral oxygen vacancies was 0.8 eV off."}}, "run_times": {"this_property": ["Our DFT code, r²SCAN single point (10 atoms, 48 k-points): 8 s on 4 vCPUs (AMD EPYC).", "Our DFT code, HSE06 single point with band energies (10 atoms, 48 k-points, bands at 2 k-points): 8.1 min on 16 vCPUs (AMD EPYC).", "Our DFT code, r²SCAN single point with band energies (10 atoms, 105 k-points, bands at 4 k-points): 11 s on 4 vCPUs (AMD EPYC).", "Our DFT code, r²SCAN DFPT Γ-point phonons, permittivity and Born charges with their ground state (10 atoms, 48 k-points, further k-points of its own for the field's response): 30 s on 16 vCPUs (AMD EPYC).", "pydefect, finite-size charge corrections, 16 runs: 2 to 3 s each on 4 vCPUs, summing to 42 s.", "Its runs, timed or not, include those on the perfect crystal, and any on an element, but not those behind its hull of competing phases."]}}